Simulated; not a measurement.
{"formula": "Ba3FeSbO7", "space_group": "I4mm", "property": "magnetic ordering temperature, exchange couplings and magnons", "method": {"name": "r²SCAN linear response, with a classical Monte Carlo", "program": "The DFT code and UppASD 6.0.2", "known_error": "On insulators it came within a fifth of the measured ordering temperature for 10 of 16 in our first test, but within a quarter for only 3 of 11 in a second, where it gave 0.5 to 5 times the measured one."}, "notes": ["The spins are turned slightly, with all the electrons free to relax, and the energy is mapped on E = −Σ J e·e over pairs of unit vectors, so a positive J favours parallel spins.", "The magnons are from linear spin-wave theory without anisotropy.", "The response is on a k-mesh of 60 points, with 252 empty bands and a smearing of 0.05 eV.", "The response leaves out the U with which the crystal was relaxed.", "The Curie–Weiss temperature is much rougher than an ordering temperature, and can have the wrong sign where couplings compete.", "A coupling's neighbours are the number of such pairs that an atom of its first site has, on average.", "With the same couplings, quantum spins S would have mean-field and Curie–Weiss temperatures (S + 1)/S times as large as these classical ones.", "For Cr, Mn, Fe and Ni, r²SCAN's couplings are about 1.1 to 1.7 times too strong (judging by Alaei et al., arXiv:2504.15764). Classical spins order too low, which partly hides that in the temperature.", "An element's sites are numbered as they come in the structure.", "The values leave out spin–orbit coupling.", "The remaining notes are on the crystal's structure and ground state.", "In our tests on oxides, the gap in r²SCAN with a U missed measured ones by 0.5 eV on average, and was about as often too wide as too narrow.", "r²SCAN+U can choose the wrong magnetic order, or give one to a crystal that really has none."], "caution": "Some of these results are doubtful; see the notes after them.", "structure": {"cell": {"a": 4.035, "c": 22.275}, "sites": [["Ba", "2a", 0, 0, 0], ["Ba", "2a", 0, 0, 0.1688], ["Ba", "2a", 0, 0, 0.37], ["Fe", "2a", 0, 0, 0.574], ["Sb", "2a", 0, 0, 0.777], ["O", "2a", 0, 0, 0.486], ["O", "2a", 0, 0, 0.6914], ["O", "2a", 0, 0, 0.8661], ["O", "4b", 0, 0.5, 0.0839], ["O", "4b", 0, 0.5, 0.2811]], "relaxed_in": "r²SCAN+U (U = 2.5 eV on Fe)", "starting_structure": "a calculated one, made by putting other elements into a structure from the Materials Project or the Crystallography Open Database and relaxing it with the learned potential PET-OMat"}, "values": {"neel_temperature_K": 293, "mean_field_temperature_K": 676, "curie_weiss_temperature_K": -625, "model_keeps_the_order": true, "magnon_bandwidth_meV": 75, "fastest_magnon_speed_km_per_s": 33, "slowest_magnon_speed_km_per_s": 0.18, "mean_spins_with_what_they_induce_μB": {"Fe": 4.75}, "chief_couplings": [{"pair": "Fe–Fe", "distance_Å": 4.03, "neighbours": 4, "spins": "opposed", "J_meV": -41.8}, {"pair": "Fe–Fe", "distance_Å": 5.71, "neighbours": 4, "spins": "parallel", "J_meV": 0.7}, {"pair": "Fe–Fe", "distance_Å": 8.07, "neighbours": 4, "spins": "parallel", "J_meV": 0.9}]}, "ground_state": {"method": "r²SCAN+U", "program": "dft", "energy_above_hull_meV_per_atom": 2, "magnetic_order": "antiferromagnetic"}, "notes_on_the_results": {"notes": ["In this calculation it is an insulator. The moment on O1 (0.18 μB) counts as induced, and not as a spin.", "All of one atom's couplings add up to: Fe +175 meV. In such a sum each counts as positive where it favours this order. The model fades them out between 7 and 14 Å, and each sum is of the faded ones, though the chief couplings are given whole. In the model, parallel spins lie 168 meV per spin above this order, with the structure held.", "In the model this order is stable against every small turn, so no spiral, canting or other order lies lower.", "In one direction its order has next to no stiffness, since its layers or chains are hardly coupled or since couplings cancel, and a lone layer or chain of such spins never quite orders. So the Monte Carlo's figure is only an estimate: the temperature at which the order spreads across the finite sample that was simulated, or across one of its layers. Whether and where the real crystal orders would depend on its anisotropy and on quantum fluctuations, which are left out."]}, "run_times": {"this_property": ["r²SCAN single point (24 atoms, 48 k-points, spin-polarised, light settings): 34 s on 4 vCPUs (AMD EPYC).", "r²SCAN single point with exchange couplings (24 atoms, 60 k-points, spin-polarised): 4.3 min on 16 vCPUs (AMD EPYC).", "UppASD, classical Heisenberg Monte Carlo temperature scan with the model's ground state and spin waves (2 spins and 60 couplings per cell, supercells of some thousands of spins): 23 s on 16 vCPUs (Intel Xeon).", "Together these used 78 vCPU-minutes."]}}